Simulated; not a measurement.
{"formula": "AgAu5Al4", "space_group": "Immm", "property": "Mössbauer parameters", "of": {"nucleus": "197Au"}, "method": {"name": "r²SCAN", "program": "dft", "known_error": "Those of linear gold(I) were 11 to 38% too small, and those of square-planar gold(III) up to 1.9 mm/s off, most of all where the measured one is near zero."}, "notes": ["Spin–orbit coupling is left out, which can move the gradients at and beside Au. In our tests it moved some heavy elements' by next to nothing, and Bi's in Bi₂Se₃ by over half.", "The line was fitted to shifts from −1.47 to +2.45 mm/s, so one outside that range may be further off."], "values": {"sites": {"Au1": {"isomer_shift_mm_per_s": null, "quadrupole_splitting_mm_per_s": 0.84, "Vzz_1e21_V_per_m2": 7.65, "asymmetry": 0.46, "Vzz_axis": "along c (towards a neighbouring Al)"}, "Au2": {"isomer_shift_mm_per_s": null, "quadrupole_splitting_mm_per_s": -1.85, "Vzz_1e21_V_per_m2": -16.4, "asymmetry": 0.6, "Vzz_axis": "along a (towards a neighbouring Au)"}}}, "structure": {"cell": {"a": 2.865, "b": 10.337, "c": 11.862}, "sites": [["Ag", "2a", 0, 0, 0], ["Au", "2c", 0.5, 0.5, 0], ["Au", "8l", 0, 0.3266, 0.338], ["Al", "4g", 0, 0.2852, 0], ["Al", "4i", 0, 0, 0.2765]], "relaxed_in": "r²SCAN", "starting_structure": "a calculated one from the Alexandria database"}, "ground_state": {"method": "r²SCAN", "program": "dft", "energy_above_hull_meV_per_atom": 111, "magnetic_order": "none"}, "notes_on_the_results": {"notes": ["The parameters are for atoms at rest. Velocities are for the γ ray of 77.3 keV. The splitting has the sign of eQVzz, for the ground level's tabulated quadrupole moment Q of +547 mb (Stone, IAEA, INDC(NDS)-0833, 2021). A site's number counts its element's sites in the structure's order.", "At Au1 the isomer shift comes out as +4.29 mm/s.", "At Au2 the isomer shift comes out as +2.76 mm/s.", "By Löwdin's projections in the DFT code, Au1's d orbitals hold 9.58 electrons, and dxy + dx²−y² − (dxz + dyz)/2 − dz² is +0.01, with z along the axis of Vzz; Au2's d orbitals hold 9.66 electrons, and dxy + dx²−y² − (dxz + dyz)/2 − dz² is +0.02, with z along the axis of Vzz. These counts move charge from anions to cations, so they compare only between sites with like neighbours, and to about 0.03 electron. A positive imbalance makes Vzz more positive, but uneven p orbitals, which aren't counted, often outweigh it.", "The isomer shift is against a source in Pt, from the density at the nucleus by a straight line that is fitted to the measured shifts of 12 sites. It misses those by nearly a fifth of their range, so the shift isn't given as a value."]}, "run_times": {"this_property": ["r²SCAN single point with electric field gradients (10 atoms, 2,592 k-points): 84 s on 4 vCPUs (Intel Xeon).", "r²SCAN single point with electric field gradients on a coarser k-mesh as a check (10 atoms, 1,080 k-points): 76 s on 4 vCPUs (Intel Xeon).", "r²SCAN single point (10 atoms, 576 k-points): 39 s on 4 vCPUs (Intel Xeon).", "Together these used 13 vCPU-minutes."]}}